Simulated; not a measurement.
{"formula": "La3Ru2Au", "space_group": "P4/mmm", "property": "Mössbauer parameters", "of": {"nucleus": "197Au"}, "method": {"name": "r²SCAN", "program": "dft", "known_error": "Those of linear gold(I) were 11 to 38% too small, and those of square-planar gold(III) up to 1.9 mm/s off, most of all where the measured one is near zero."}, "notes": ["Spin–orbit coupling is left out, which can move the gradients at and beside Au. In our tests it moved some heavy elements' by next to nothing, and Bi's in Bi₂Se₃ by over half.", "The line was fitted to shifts from −1.47 to +2.45 mm/s, so one outside that range may be further off."], "structure": {"cell": {"a": 3.537, "c": 11.421}, "sites": [["La", "1a", 0, 0, 0], ["La", "2g", 0, 0, 0.3137], ["Ru", "2h", 0.5, 0.5, 0.1649], ["Au", "1d", 0.5, 0.5, 0.5]], "relaxed_in": "r²SCAN", "starting_structure": "a calculated one from the Alexandria database"}, "values": {"sites": {"Au": {"isomer_shift_mm_per_s": null, "quadrupole_splitting_mm_per_s": 0.22, "Vzz_1e21_V_per_m2": 2.08, "asymmetry": 0, "Vzz_axis": "along c"}}}, "ground_state": {"method": "r²SCAN", "program": "dft", "energy_above_hull_meV_per_atom": 80, "magnetic_order": "none"}, "notes_on_the_results": {"notes": ["The parameters are for atoms at rest. Velocities are for the γ ray of 77.3 keV. The splitting has the sign of eQVzz, for the ground level's tabulated quadrupole moment Q of +547 mb (Stone, IAEA, INDC(NDS)-0833, 2021).", "At Au the isomer shift comes out as +7.26 mm/s.", "At Au, a coarser mesh of k-points changes the quadrupole splitting by 0.04 mm/s.", "By Löwdin's projections in the DFT code, Au's d orbitals hold 9.66 electrons, and dxy + dx²−y² − (dxz + dyz)/2 − dz² is +0.01, with z along the axis of Vzz. These counts move charge from anions to cations, so they compare only between sites with like neighbours, and to about 0.03 electron. A positive imbalance makes Vzz more positive, but uneven p orbitals, which aren't counted, often outweigh it.", "The isomer shift is against a source in Pt, from the density at the nucleus by a straight line that is fitted to the measured shifts of 12 sites. It misses those by nearly a fifth of their range, so the shift isn't given as a value."]}, "run_times": {"this_property": ["r²SCAN single point with electric field gradients (6 atoms, 2,560 k-points): 84 s on 4 vCPUs (Intel Xeon).", "r²SCAN single point with electric field gradients on a coarser k-mesh as a check (6 atoms, 1,296 k-points): 38 s on 4 vCPUs (Intel Xeon).", "r²SCAN single point (6 atoms, 588 k-points): 24 s on 4 vCPUs (AMD EPYC).", "Together these used 9.7 vCPU-minutes."]}}